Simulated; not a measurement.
{"formula": "La2Pd3ZnSn4", "space_group": "P-4m2", "property": "electric field gradients and quadrupole couplings", "method": {"name": "r²SCAN", "program": "our DFT code", "known_error": "In our tests on 74 crystals, 83 quadrupole couplings of various elements lay typically 10% from the measured ones, and within 25% four times in five, though small ones can be far off."}, "notes": ["The gradients are for atoms at rest. Vzz is the tensor's principal value of largest size. A coupling is the size of eQVzz/h, for the isotope's tabulated quadrupole moment Q (Stone, IAEA, INDC(NDS)-0833, 2021). A site's number counts its element's sites in the structure's order.", "Spin–orbit coupling is left out, which can move the gradients at and beside Sn. In our tests it moved some heavy elements' by next to nothing, and Bi's in Bi₂Se₃ by over half."], "caution": "Some of these results are doubtful; see the notes after them.", "structure": {"cell": {"a": 4.55, "c": 11.004}, "sites": [["La", "2g", 0, 0.5, 0.2438], ["Pd", "1a", 0, 0, 0], ["Pd", "2g", 0, 0.5, 0.6298], ["Zn", "1b", 0.5, 0.5, 0], ["Sn", "1c", 0.5, 0.5, 0.5], ["Sn", "1d", 0, 0, 0.5], ["Sn", "2g", 0, 0.5, 0.868]], "relaxed_in": "r²SCAN", "starting_structure": "a calculated one from the Alexandria database"}, "values": {"sites": {"La": {"Vzz_1e21_V_per_m2": 5.45, "asymmetry": 0.53, "Vzz_axis": "along c", "isotope": "139La", "quadrupole_coupling_size_MHz": 27.1, "highest_NQR_line_MHz": 5.64}, "Pd1": {"Vzz_1e21_V_per_m2": -3.07, "asymmetry": 0.0, "isotope": "105Pd", "quadrupole_coupling_size_MHz": 48.9, "highest_NQR_line_MHz": 14.7}, "Pd2": {"Vzz_1e21_V_per_m2": -1.57, "asymmetry": 0.17, "isotope": "105Pd", "quadrupole_coupling_size_MHz": 25.1, "highest_NQR_line_MHz": 7.48}, "Zn": {"Vzz_1e21_V_per_m2": -2.6, "asymmetry": 0.0, "isotope": "67Zn", "quadrupole_coupling_size_MHz": 7.68, "highest_NQR_line_MHz": 2.3}, "Sn1": {"Vzz_1e21_V_per_m2": -14.6, "asymmetry": 0.0}, "Sn2": {"Vzz_1e21_V_per_m2": -13.3, "asymmetry": 0.0}, "Sn3": {"Vzz_1e21_V_per_m2": -3.6, "asymmetry": 0.34}}}, "ground_state": {"method": "r²SCAN", "program": "our DFT code", "energy_above_hull_meV_per_atom": 7, "magnetic_order": "none"}, "notes_on_the_results": {"notes": ["The gradient at Pd1 and Pd2 is what is left of large parts that cancel. In our repeats of gradients over 0.3 × 10²¹ V/m² that passed our other checks, our DFT code's and VASP's sizes differed by over a quarter at 3 of 36 sites of Pd and 12 of 55 of Pt.", "At Pd1, Pd2, Zn, Sn1, Sn2 and Sn3, a coarser mesh of k-points may change the gradient by up to a quarter, or by 0.04 × 10²¹ V/m² where it is small."]}, "run_times": {"this_property": ["Our DFT code, r²SCAN single point with electric field gradients (10 atoms, 1,690 k-points): 32 s on 16 vCPUs (AMD EPYC).", "Our DFT code, r²SCAN single point with electric field gradients (10 atoms, 784 k-points): 65 s on 4 vCPUs (AMD EPYC).", "Together these used 13 vCPU-minutes."]}}